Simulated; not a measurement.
{"formula": "C11H9N3O4", "space_group": "P2_1/m", "property": "relaxed structure and formation energy", "method": {"name": "r²SCAN+rVV10", "program": "dft", "known_error": "On molecular and organic crystals with hydrogen in our tests, none with a Hubbard U, it put 14 formation energies 0.1 eV per atom below their measured enthalpies, and made volumes 5% too small, on average. Its competing phases and elements may have used any of our builds. Put on one zero, their energies agreed within 0.13 meV per atom in nine of ten, but about one magnetic run in fifty ended in another state."}, "notes": ["The hull is built from a list of measured and predicted phases of these elements, in the same method. Most of those were relaxed by a learned potential and then loosely by DFT, which in a few left the potential's cell as it was.", "The formation energy leaves out zero-point energy, which matters with so much hydrogen, and in our tests those of compounds rich in N–H bonds lay 0.06 to 0.19 eV per atom below their measured enthalpies.", "An organic compound can lie far above the hull and still keep, since its bonds change only over high barriers.", "The groups are judged by their atoms' distances, and leave out bonds to metals.", "A label such as C1 counts that element's sites, in the structure's order.", "The formation energy is relative to graphite, H₂ molecules, O₂ molecules and N₂ molecules.", "Our list of phases has no other structure of this formula, so none was compared.", "The gap in r²SCAN+rVV10 is typically 20 to 30% too narrow, by our tests."], "values": {"formation_energy_eV_per_atom": -0.297, "energy_above_hull_meV_per_atom": 232, "cohesive_energy_eV_per_atom": 5.17, "band_gap_eV": 2.72, "gap_is_direct": false, "least_direct_gap_eV": 2.84, "density_g_per_cm3": 1.64, "volume_Å3_per_atom": 9.28, "magnetic_order": "none", "covalent_groups_of_non_metals_per_formula_unit": {"C6H3N2O4": 1, "C5H6N": 1}, "dimensions_of_bonding": 1, "is_polar": false, "nearest_neighbours_Å": {"H–N": 1.06, "H–O": 1.07, "C–H": 1.08, "C–O": 1.22, "C–N": 1.33}, "neighbours": {"C1 and C7": "1 N at 1.33 to 1.34 Å and 2 C at 1.40 to 1.51 Å", "C2 and C6": "2 O at 1.22 to 1.31 Å (126 to 127° apart) and 1 C at 1.50 to 1.51 Å", "C3, C5 and C8": "1 H at 1.08 Å, 1 N at 1.33 to 1.34 Å and 1 C at 1.38 to 1.40 Å (N–C–C 120 to 122°)", "C4 and C9": "1 H at 1.08 to 1.09 Å and 2 C at 1.38 to 1.39 Å (C–C–C 119°)", "H1, H2, H4, H6 and H7": "1 C at 1.08 to 1.09 Å", "H3": "1 N at 1.06 Å, facing 1 O at 1.59 Å (N–H···O 171°)", "H5": "2 O at 1.07 and 1.41 Å (177° apart)", "O1": "1 C at 1.27 Å and 1 H at 1.41 Å", "O2 and O3": "1 C at 1.22 to 1.25 Å", "O4": "1 H at 1.07 Å and 1 C at 1.31 Å", "N1 and N3": "2 C at 1.33 to 1.34 Å (116 to 117° apart)", "N2": "1 H at 1.06 Å and 2 C at 1.34 Å (C–N–C 122°)"}, "lowest_mixture_of_other_formulas": [{"formula": "NH4CH2O2N", "space_group": "Ibam", "share_of_atoms": 0.356, "formation_energy_eV_per_atom": -0.731, "structure_is_from": "the Materials Project"}, {"formula": "C", "share_of_atoms": 0.347}, {"formula": "NH4HCO3", "space_group": "Pccn", "share_of_atoms": 0.278, "formation_energy_eV_per_atom": -0.965, "structure_is_from": "the Materials Project"}, {"formula": "N2", "space_group": "P4_2/mnm", "share_of_atoms": 0.018, "formation_energy_eV_per_atom": -0.047, "structure_is_from": "the Materials Project"}], "energy_above_that_mixture_meV_per_atom": 232}, "structure": {"cell": {"a": 9.16, "b": 6.498, "c": 9.49, "beta": 117.5}, "sites": [["C", "2e", 0.0355, 0.25, 0.1592], ["C", "2e", 0.0838, 0.25, 0.028], ["C", "2e", 0.1101, 0.25, 0.4222], ["C", "2e", 0.4225, 0.25, 0.8333], ["C", "2e", 0.8704, 0.25, 0.1258], ["C", "2e", 0.8995, 0.25, 0.5233], ["C", "2e", 0.9447, 0.25, 0.3889], ["C", "4f", 0.4412, 0.5691, 0.2917], ["C", "4f", 0.4689, 0.0651, 0.7916], ["H", "2e", 0.2054, 0.25, 0.5442], ["H", "2e", 0.3488, 0.25, 0.8958], ["H", "2e", 0.6713, 0.25, 0.6063], ["H", "2e", 0.7742, 0.25, 0.004], ["H", "2e", 0.9879, 0.25, 0.7926], ["H", "4f", 0.3965, 0.067, 0.3251], ["H", "4f", 0.4315, 0.5809, 0.8189], ["O", "2e", 0.0206, 0.25, 0.6612], ["O", "2e", 0.2273, 0.25, 0.054], ["O", "2e", 0.7501, 0.25, 0.4886], ["O", "2e", 0.9555, 0.25, 0.8871], ["N", "2e", 0.1562, 0.25, 0.3084], ["N", "2e", 0.6, 0.25, 0.6686], ["N", "2e", 0.8247, 0.25, 0.2397]], "relaxed_in": "r²SCAN+rVV10", "before_relaxation": {"source": "a measured one from the Crystallography Open Database", "space_group": "P2_1/m", "cell": {"a": 9.237, "b": 6.755, "c": 9.529, "beta": 115.91}, "sites": [["C", "2e", 0.0351, 0.25, 0.1598], ["C", "2e", 0.084, 0.25, 0.0279], ["C", "2e", 0.1061, 0.25, 0.4187], ["C", "2e", 0.419, 0.25, 0.8278], ["C", "2e", 0.8748, 0.25, 0.1315], ["C", "2e", 0.9004, 0.25, 0.526], ["C", "2e", 0.9456, 0.25, 0.3907], ["C", "4f", 0.4382, 0.5778, 0.2878], ["C", "4f", 0.4669, 0.0743, 0.7893], ["H", "2e", 0.1844, 0.25, 0.5216], ["H", "2e", 0.3541, 0.25, 0.8799], ["H", "2e", 0.67, 0.25, 0.621], ["H", "2e", 0.7964, 0.25, 0.0287], ["H", "2e", 0.991, 0.25, 0.819], ["H", "4f", 0.4042, 0.0401, 0.3142], ["H", "4f", 0.4353, 0.5456, 0.8152], ["O", "2e", 0.0172, 0.25, 0.659], ["O", "2e", 0.2229, 0.25, 0.0505], ["O", "2e", 0.7552, 0.25, 0.495], ["O", "2e", 0.96, 0.25, 0.892], ["N", "2e", 0.1533, 0.25, 0.3048], ["N", "2e", 0.6053, 0.25, 0.6752], ["N", "2e", 0.8283, 0.25, 0.2457]]}}, "measured": ["Measured at 294 K: a = 9.237 Å, b = 6.755 Å, c = 9.529 Å and β = 115.91° (Acta Crystallographica E, 2006; COD 2210825). The relaxed volume is 6.3% smaller. In the measured cell, the relaxed fractional coordinates put every atom but H within 0.07 Å of its measured place, and every H within 0.25 Å. A measured place of H is often rough, above all where it was found with X-rays, which hardly see H and put it too near the atom that it is bonded to."], "notes_on_the_results": {"notes": ["DFT reaches this structure both by itself and after a learned potential has taken the relaxation's first steps. No distortion of lower symmetry was looked for, except any that an order of spins or orbitals brings, so the crystal may be unstable against one.", "Its volume ends 6% smaller than in the measured structure from which it began. The calculation leaves out thermal and zero-point expansion.", "The strongest bonds, judged by their lengths, form chains and separate C₅H₆N groups, and the shortest contact between those is H–O at 1.59 Å. Between atoms other than H it is O–N at 2.64 Å.", "No moments survive from a start with parallel spins.", "The band gap is indirect, from the zone-boundary point k = (0.5, 0.5, −0.5) to Γ. The least direct gap lies at a point near k = (0.11, 0, 0.2). Here k is in the reciprocal axes of the conventional cell."]}, "run_times": {"relaxation_and_ground_state": ["The learned potential PET-MAD, first guess at the structure, which DFT may not use (54 atoms): 30 s on 4 vCPUs (AMD EPYC).", "r²SCAN+rVV10 single point, 2 runs (54 atoms, 24 k-points, spin-polarised): 10 s each on 16 vCPUs (AMD EPYC).", "r²SCAN+rVV10 relaxation, 4 runs (54 atoms): from 13 s (18 k-points, 6 steps) to 22 s (24 k-points, 11 steps) on 16 vCPUs (AMD EPYC), summing to 75 s.", "r²SCAN+rVV10 single point with band energies, 3 runs (54 atoms, 24 k-points): from 10 s (bands at 10 k-points) to 24 s (bands at 75 k-points) on 16 vCPUs (AMD EPYC), summing to 53 s.", "Together these used 41 vCPU-minutes."]}}